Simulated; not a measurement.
{"formula": "NaMnSb", "space_group": "P4/nmm", "property": "dielectric response", "method": {"name": "r²SCAN finite displacements for the vibrations and the Born charges, by forces and Berry phases, and HSE06 perturbation theory for the electronic permittivity, at 0 K, in its magnetic order", "program": "dft", "known_error": "In our tests of this method on magnetic insulators in which HSE06 gave a value, most of them with a U, the electronic permittivity was typically 5% from the measured one (12 crystals, whose mean errors reached 10%), and the static one typically 7% (15, many measured at room temperature, whose mean errors reached 21%)."}, "notes": ["Perturbation theory here doesn't take r²SCAN with spin, so the electronic permittivity is HSE06's, on the same structure.", "The indices and the reflectance, at normal incidence, hold well below the gap and above the vibrations, and the polarisability is by Clausius and Mossotti's relation. A single permittivity is a mean over directions, and the single index and the reflectance follow from the mean electronic permittivity. The principal indices are listed lowest first, and the birefringence is their spread.", "Tensors have x along a and y in the plane of a and b, and a Born tensor is that of the atom at its site's listed position, with a row for each direction of the field.", "The listed frequencies are harmonic, at Γ and transverse, with each degenerate set given once. Stability away from Γ wasn't calculated.", "The values leave out spin–orbit coupling.", "The remaining notes are on the crystal's structure and ground state.", "r²SCAN can choose the wrong magnetic order, or give one to a crystal that really has none."], "caution": "Some of these results are doubtful; see the notes after them.", "values": {"static_permittivity": 12.4, "electronic_permittivity": 8.44, "ionic_permittivity": 4.01, "refractive_index": 2.91, "principal_refractive_indices": [2.642, 3.029, 3.029], "birefringence": 0.387, "reflectance_below_the_gap": 0.238, "electronic_polarisability_Å3_per_formula_unit": 12.6, "static_permittivity_tensor": [[13.3, 0, 0], [0, 13.3, 0], [0, 0, 10.8]], "electronic_permittivity_tensor": [[9.18, 0, 0], [0, 9.18, 0], [0, 0, 6.98]], "born_charges_e": [{"site": "Na", "mean": 1.28, "tensor": [[1.18, 0, 0], [0, 1.18, 0], [0, 0, 1.47]]}, {"site": "Mn", "mean": 0.92, "tensor": [[1.27, 0, 0], [0, 1.27, 0], [0, 0, 0.22]]}, {"site": "Sb", "mean": -2.19, "tensor": [[-2.45, 0, 0], [0, -2.45, 0], [0, 0, -1.69]]}], "infrared_active_frequencies_cm-1": [124, 142, 178, 213], "permittivity_that_each_adds": [1.52, 1.26, 1.21, 0.01], "other_optical_frequencies_cm-1": [74, 127, 133, 153, 159, 181], "highest_polar_longitudinal_frequency_cm-1": 214}, "structure": {"origin_choice": 2, "cell": {"a": 4.45, "c": 7.487}, "sites": [["Na", "2c", 0.25, 0.25, 0.348], ["Mn", "2a", 0.75, 0.25, 0], ["Sb", "2c", 0.25, 0.25, 0.7798]], "relaxed_in": "r²SCAN", "starting_structure": "a calculated one from the Materials Project"}, "ground_state": {"method": "r²SCAN", "program": "dft", "energy_above_hull_meV_per_atom": 0, "magnetic_order": "antiferromagnetic"}, "notes_on_the_results": {"notes": ["Of the 4.01 that the ions add to the mean permittivity, 1.52 comes from the vibration at 124 cm⁻¹ (kinetic energy 87% Na), 1.26 from that at 142 cm⁻¹ (86% Na and 14% Sb) and 1.21 from that at 178 cm⁻¹ (65% Mn and 34% Sb). The polar vibrations' mean frequency, weighted by what each adds and taken over inverse squares, is 142 cm⁻¹.", "The lowest optical vibration's kinetic energy is 74% Sb and 18% Mn, and the highest one's 72% Mn and 25% Sb.", "Where the gap without exact exchange is narrow or closed, as it is here, HSE06's electronic permittivity can be far off.", "Whether it has a gap depends on its magnetic state, since it is a metal in at least one other that was tried.", "The structure's symmetry forbids piezoelectricity.", "For comparison, the crystal was relaxed again and calculated wholly in PBEsol, with a U of 3.9 eV on Mn. Its volume there is 2.6% larger. Its gap on the k-mesh is then 0.89 eV. That gives a mean electronic permittivity of 9.91 and a static one of 15.0, with the lowest vibration at 73 cm⁻¹. That relaxation, and any run in PBEsol with phonons or Berry phases, count in this record's times, but not in its values.", "The remaining notes are on the crystal's structure and ground state.", "Without a U, the gap in r²SCAN of a compound with moments on an open d shell can be several times too narrow."]}, "run_times": {"this_property": ["r²SCAN finite-difference Γ-point phonons with their ground state (6 atoms, 150 k-points, spin-polarised): 35 s on 16 vCPUs (AMD EPYC).", "r²SCAN single point with Berry-phase polarisation, 6 runs (6 atoms, 405 k-points, spin-polarised): 33 to 49 s each on 4 vCPUs (Intel Xeon), summing to 4.1 min.", "r²SCAN single point with Berry-phase polarisation, 3 runs (6 atoms, 405 k-points, spin-polarised): 11 to 37 s each on 16 vCPUs, summing to 68 s.", "HSE06 single point (6 atoms, 75 k-points, spin-polarised): 32 s on 16 vCPUs (Intel Xeon).", "HSE06 DFPT permittivity and Born charges with their ground state (6 atoms, 75 k-points, 864-point k-mesh for the field's response in a reduced basis, 1,152-point k-mesh for the sum of the electric susceptibility, 18-point k-mesh for the exact exchange in that response, spin-polarised): 8.9 min on 32 vCPUs (Intel Xeon).", "PBEsol+U single point, 3 runs (6 atoms, spin-polarised): from 5 s (75 k-points) to 13 s (288 k-points) on 4 vCPUs (AMD EPYC), summing to 30 s.", "PBEsol+U relaxation (6 atoms, 128 k-points, spin-polarised, 5 steps): 14 s on 4 vCPUs (AMD EPYC).", "PBEsol+U single point with band energies, 6 runs (6 atoms, 294 k-points, spin-polarised): from 10 s (bands at 6 k-points) to 24 s (bands at 98 k-points) on 4 vCPUs (AMD EPYC), summing to 82 s.", "PBEsol+U DFPT Γ-point phonons, permittivity and Born charges with their ground state (6 atoms, 150 k-points, 600-point k-mesh for the density and further k-points of its own for the field's response, spin-polarised): 99 s on 16 vCPUs (Intel Xeon).", "Together these used 6.2 vCPU-hours."]}}